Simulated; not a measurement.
{"formula": "CaHf2ZrN4", "space_group": "Imma", "property": "Bader charges", "method": {"name": "r²SCAN, with Bader's analysis of the density", "program": "our DFT code", "known_error": "In our tests on over 100 crystals, our DFT code's and VASP's mean charges of an element differed by 0.01 e in the median, and by about 0.3 e at most, in perchlorates, where our DFT code's match a calculation with all the electrons."}, "notes": ["Sites are numbered by element in the order of the structure's list, and are given only where an element's atoms differ by 0.05 e or more.", "A Bader charge is not an oxidation state: in a salt it's usually smaller, and in an alloy it also counts how the atoms share the space.", "Our own script averages the atoms' charges, and gives any maximum of the density on a bond between two like atoms of a non-metal or metalloid to those atoms.", "Electrons between the atoms, as in an electride, count as an atom's unless the density has a maximum there.", "The values leave out spin–orbit coupling."], "structure": {"cell": {"a": 6.491, "b": 6.556, "c": 9.202}, "sites": [["Ca", "4c", 0.25, 0.25, 0.25], ["Hf", "4a", 0, 0, 0], ["Hf", "4d", 0.25, 0.25, 0.75], ["Zr", "4b", 0, 0, 0.5], ["N", "8h", 0, 0.0198, 0.7524], ["N", "8i", 0.2438, 0.25, 0.9921]], "relaxed_in": "r²SCAN", "starting_structure": "a calculated one from the Alexandria database"}, "values": {"mean_charges_e": {"Ca": 1.36, "Hf": 2.21, "Zr": 1.99, "N": -1.94}, "charges_of_unlike_sites_e": {"Hf1": 2.16, "Hf2": 2.25}, "mean_basin_volumes_Å3": {"Ca": 10.5, "Hf": 11.0, "Zr": 12.2, "N": 13.3}}, "ground_state": {"method": "r²SCAN", "program": "our DFT code", "energy_above_hull_meV_per_atom": 30, "magnetic_order": "none"}, "run_times": {"this_property": ["Our DFT code, r²SCAN single point with Bader charges (16 atoms, 8×8×8 k-mesh): 15 s on 16 vCPUs (AMD EPYC)."]}}